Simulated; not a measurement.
{"subject": "A step of wet etching: the Si–C bond of Si(OH)₃–C(SiH₃)₃, attacked in water by HF₂⁻, with 3 further water molecules", "context": "The cluster is a free molecule that stands for one site of SiC or SiCO, with no lattice to hold it. The etchant is met in buffered and dilute HF. Clusters and etchants are crossed systematically, so this needn't be a workable etch, and one step's rate isn't a film's etch rate.", "cluster_smiles": "O[Si:1](O)(O)[C:2]([SiH3])([SiH3])[SiH3]", "etchant_smiles": "[F-:3].F", "numbered_atoms": "1 is the centre, 2 leaves it, and 3 or an atom like it attacks. Protons on N, O, S and halogens are free to move, so the names are of the starting forms.", "total_charge": -1, "method": {"search": "A learned potential (OrbMol-v2), with a correction for the solvent that we fitted to DFT, searched at random for the complexes, intermediates and saddles, with protons passing directly or by way of the other molecules. It kept only paths on which the named etchant breaks the named bond, though a water may bind the centre too, and which leave the cluster's other bonds whole. So an attack by another of the molecules, on another bond or on a capping group may be faster. Most of that search ran on a quicker network that we taught to copy the potential, which then refined the lowest. All structures are closed shells, so no path by way of radicals, or of the solid's own electrons and holes, was searched.", "structures_and_vibrations": "B3LYP-D4 in PySCF, in a C-PCM continuum of water with SMD's radii (but at least 2 Å for metals), then converged the lowest candidates, followed each saddle downhill to both its ends by relaxations in short steps, and gave the vibrations, by differences of its forces. Its basis is def2-SVP on H to F, and def2-TZVP on heavier atoms without the main groups' f functions, with diffuse functions on N, chalcogens and halogens. Every structure, vibration and energy here is from DFT or beyond. ", "energies": "Final energies are single points by PySCF, in the def2-TZVPD basis with density fitting, in SMD's continuum of water at 25 °C, with SMD18's radii for Br and I and at least 2 Å for each metal. Elements past Kr have def2's scalar-relativistic core potentials, and there is no other relativity, no spin–orbit coupling and no counterpoise correction. The second continuum is C-PCM, with 1.2 times the van der Waals radii (1.32 Å for H, and at least 2.4 Å for metals) and no surface tensions. The values in a vacuum are on the same structures. There most ions with two or more negative charges don't bind their last electrons, which only the basis holds in. CCSD(T) is a composite estimate of its basis limit in a vacuum, with ωB97M-V's solvation energy added: Hartree–Fock in quadruple zeta, MP2's correlation extrapolated from triple and quadruple zeta (both by PySCF), and Psi4's DLPNO-CCSD(T) less its local MP2 in triple zeta, with its normal cut-offs, but for a tight one on pairs and looser ones on triples. The bases are jun-cc-pV(n+d)Z for H, B to F and Al to Cl, cc-pwCVnZ for the d block, and aug-cc-pwCVnZ less its highest diffuse shell for the heavier p block, with core potentials from Cu on. The d block's outer cores and the heavier p block's d shells are correlated, and other cores are frozen. On 14 small reactions of ours, the local approximation was 0.014 eV (0.6% of their mean size) from canonical CCSD(T) on average, and at most 0.04 eV (3%), and bound every complex a little too weakly.", "charges_and_bond_orders": "Charges, Wiberg's bond orders (both in intrinsic atomic orbitals) and frontier levels are ωB97M-V's in SMD. Atoms are numbered by their lines in that point's own structure, and angles are in degrees.", "free_energies": "A free energy adds to each method's energy the zero-point and thermal terms of a rigid rotor and harmonic oscillator, with Grimme's free-rotor entropy for soft modes, at 1 mol/L. Each state is the lowest arrangement that was found for it, with no symmetry number or entropy of conformers, so values are for one bond. Changes of conformer and of hydrogen bonds, the moves of protons away from an intermediate's centre or within the reactants' and products' complexes, and a metal's uptake of water are all taken to be fast.", "barriers_and_rates": "The barrier is the largest rise in free energy along the path, from the separate reactants, their complex, or any intermediate that is reached before that rise's top. B3LYP-D4, with estimated thermal terms, judges which minima off the path are so reached. But where such a minimum seemed deep enough to raise the barrier, and its way in lay within about 30 kJ/mol of that top, ωB97M-V at 25 °C settles it for all methods. Every method's barrier is along the path that is lowest by ωB97M-V, which needn't be its own lowest. Rates are Eyring's, with no tunnelling or recrossing. The continuum is that of pure water at 25 °C at every temperature, which is a rough stand-in for a hot or concentrated bath, and its own entropy is counted in the energy. Bringing molecules together costs a gas's entropy here, so a barrier from the separate reactants probably grows too fast with temperature, by roughly 15 kJ/mol in 100 K, and these rates give no reliable activation energy."}, "known_errors": "These calculations missed their check against measurements, in every method. On 31 measured rates of molecules in water, ωB97M-V's barriers are 13 kJ/mol (17%) off on average, which is over a hundredfold in rate. It orders 49 of 53 clearly different pairs of molecules' rates rightly, but its differences are about as far off as the measured ones are large. Against 19 etch rates of Si, Ge and their compounds, each taken as one site's barrier, it's 27 kJ/mol (30%) off, and orders only 16 of 21 clear pairs rightly, so it doesn't predict selectivities. Its 22 activation energies are 30 kJ/mol (51%) too low on average. No molecule tested an oxidation, fluoride's attack on Si, or any bond of Si or Ge but Si–O, and nothing tested HfO₂, ZrO₂, a low-k film or any III–V compound but AlN. In our own tests, three new searches in place of the one, with an earlier and less thorough way of following them up, moved 102 barriers by 4 kJ/mol (6%) on average, 13 of them by over 10, and by at most 26. Converging and vibrating the structures again in a triple-zeta basis on every atom moved 21 smaller cases' barriers by 1.2 kJ/mol (1.4%) on average, and by at most 4. The forces leave out the grid's response. Adding it, on a finer grid, moved 34 structures' free energies by 0.3 kJ/mol on average (0.4% of a typical barrier), and by at most 3.", "separate_reactants": {"about": "The zero of every level is the cluster alone at 1 mol/L, and the etchant together with its waters at 1 mol/L, each in the continuum. The etchant's waters are arranged as in a further search, for forms with fewer hydrogen bonds, whose softer vibrations lower the free energy. ", "cluster": {"centre": "Si2", "centre's_charge": 1.84, "centre's_neighbours": [{"atoms": "Si2–C5", "group": "C(Si)(Si)(Si), which leaves", "length_ang": 1.853, "bond_order": 0.73, "charge": -1.47}, {"atoms": "Si2–O1", "group": "OH", "length_ang": 1.639, "bond_order": 0.76, "charge": -0.9, "hydrogen_bonds_accepted": 0, "angle_from_the_leaving_atom": 107}, {"atoms": "Si2–O3", "group": "OH", "length_ang": 1.646, "bond_order": 0.74, "charge": -0.9, "hydrogen_bonds_accepted": 0, "angle_from_the_leaving_atom": 112}, {"atoms": "Si2–O4", "group": "OH", "length_ang": 1.642, "bond_order": 0.75, "charge": -0.91, "hydrogen_bonds_accepted": 0, "angle_from_the_leaving_atom": 113}], "highest_filled_eV": -10.714, "lowest_empty_eV": 0.751}, "etchant_with_its_waters": {"molecules": "HF₂⁻ + 3 H₂O", "highest_filled_eV": -11.33, "imaginary_modes_counted_as_real_per_cm": ["52i"]}}, "mechanism": "associative: the centre takes a new group, and the bond breaks afterwards", "lowest_path_found": [{"point": "the reactants' complex", "molecules": "Si₄CH₁₂O₃ + HF₂⁻ + 3 H₂O", "free_energy_at_25_C_kJ_per_mol": {"ωB97M-V": 14.8, "PBE0-D3(BJ)": 9.9, "r²SCAN-D4": 2.8, "LC-ωPBE-D3(BJ)": 20.6, "ωB97M-V in C-PCM": 6.2}, "energy_without_thermal_terms_by_ωB97M-V_kJ_per_mol": -64.2, "centre": "Si2", "centre's_charge": 1.8, "centre's_neighbours": [{"atoms": "Si2–C5", "group": "C(Si)(Si)(Si), which leaves", "length_ang": 1.855, "bond_order": 0.74, "charge": -1.46}, {"atoms": "Si2–O1", "group": "OH", "length_ang": 1.649, "bond_order": 0.73, "charge": -0.91, "hydrogen_bonds_accepted": 1, "angle_from_the_leaving_atom": 109}, {"atoms": "Si2–O3", "group": "OH", "length_ang": 1.639, "bond_order": 0.77, "charge": -0.93, "hydrogen_bonds_accepted": 0, "angle_from_the_leaving_atom": 109}, {"atoms": "Si2–O4", "group": "OH", "length_ang": 1.642, "bond_order": 0.77, "charge": -0.92, "hydrogen_bonds_accepted": 0, "angle_from_the_leaving_atom": 108}]}, {"point": "saddle 1", "what": "Between the two ends of its descents, Si2–F10 forms.", "unstable_mode_per_cm": "109i", "that_mode_mostly_changes": ["Si2–F10"], "free_energy_at_25_C_kJ_per_mol": {"ωB97M-V": 63.4, "PBE0-D3(BJ)": 66.8, "r²SCAN-D4": 60.1, "LC-ωPBE-D3(BJ)": 70.6, "ωB97M-V in C-PCM": 61.5}, "energy_without_thermal_terms_by_ωB97M-V_kJ_per_mol": -12.8, "centre": "Si2", "centre's_charge": 1.82, "centre's_neighbours": [{"atoms": "Si2–C5", "group": "C(Si)(Si)(Si), which leaves", "length_ang": 1.874, "bond_order": 0.71, "charge": -1.45}, {"atoms": "Si2–O1", "group": "OH", "length_ang": 1.678, "bond_order": 0.66, "charge": -0.86, "hydrogen_bonds_accepted": 1, "angle_from_the_leaving_atom": 107}, {"atoms": "Si2–O3", "group": "OH", "length_ang": 1.662, "bond_order": 0.72, "charge": -0.88, "hydrogen_bonds_accepted": 1, "angle_from_the_leaving_atom": 116}, {"atoms": "Si2–O4", "group": "OH", "length_ang": 1.652, "bond_order": 0.75, "charge": -0.9, "hydrogen_bonds_accepted": 0, "angle_from_the_leaving_atom": 115}, {"atoms": "Si2–F10", "group": "F", "length_ang": 2.362, "bond_order": 0.15, "charge": -0.7, "hydrogen_bonds_accepted": 1, "angle_from_the_leaving_atom": 83}], "other_imaginary_modes_counted_as_real_per_cm": ["7i"]}, {"point": "intermediate 1", "what": "an adduct", "molecules": "Si₄CH₁₂O₃F⁻ + HF + 3 H₂O", "free_energy_at_25_C_kJ_per_mol": {"ωB97M-V": 40.1, "PBE0-D3(BJ)": 43.8, "r²SCAN-D4": 33.5, "LC-ωPBE-D3(BJ)": 48.5, "ωB97M-V in C-PCM": 35.2}, "energy_without_thermal_terms_by_ωB97M-V_kJ_per_mol": -40.8, "centre": "Si2", "centre's_charge": 1.82, "centre's_neighbours": [{"atoms": "Si2–C5", "group": "C(Si)(Si)(Si), which leaves", "length_ang": 1.907, "bond_order": 0.67, "charge": -1.45}, {"atoms": "Si2–O1", "group": "OH", "length_ang": 1.697, "bond_order": 0.67, "charge": -0.87, "hydrogen_bonds_accepted": 1, "angle_from_the_leaving_atom": 117}, {"atoms": "Si2–O3", "group": "OH", "length_ang": 1.783, "bond_order": 0.5, "charge": -0.81, "hydrogen_bonds_accepted": 1, "angle_from_the_leaving_atom": 95}, {"atoms": "Si2–O4", "group": "OH", "length_ang": 1.678, "bond_order": 0.72, "charge": -0.91, "hydrogen_bonds_accepted": 0, "angle_from_the_leaving_atom": 119}, {"atoms": "Si2–F9", "group": "F", "length_ang": 1.769, "bond_order": 0.45, "charge": -0.65, "hydrogen_bonds_accepted": 0, "angle_from_the_leaving_atom": 91}]}, {"point": "saddle 2", "what": "Between the two ends of its descents, Si2–C5 breaks.", "unstable_mode_per_cm": "62i", "that_mode_mostly_changes": ["Si2–C5"], "free_energy_at_25_C_kJ_per_mol": {"ωB97M-V": 93.2, "PBE0-D3(BJ)": 88.3, "r²SCAN-D4": 76.3, "LC-ωPBE-D3(BJ)": 111.8, "ωB97M-V in C-PCM": 87.8}, "energy_without_thermal_terms_by_ωB97M-V_kJ_per_mol": 16.7, "centre": "Si2", "centre's_charge": 1.97, "centre's_neighbours": [{"atoms": "Si2–C5", "group": "C(Si)(Si)(Si), which leaves", "length_ang": 3.027, "bond_order": 0.1, "charge": -1.54}, {"atoms": "Si2–O1", "group": "OH", "length_ang": 1.637, "bond_order": 0.74, "charge": -0.87, "hydrogen_bonds_accepted": 1, "angle_from_the_leaving_atom": 80}, {"atoms": "Si2–O3", "group": "OH", "length_ang": 1.627, "bond_order": 0.78, "charge": -0.89, "hydrogen_bonds_accepted": 0, "angle_from_the_leaving_atom": 81}, {"atoms": "Si2–O4", "group": "OH", "length_ang": 1.64, "bond_order": 0.73, "charge": -0.86, "hydrogen_bonds_accepted": 1, "angle_from_the_leaving_atom": 80}, {"atoms": "Si2–F10", "group": "F", "length_ang": 1.619, "bond_order": 0.6, "charge": -0.6, "hydrogen_bonds_accepted": 0, "angle_from_the_leaving_atom": 179}]}, {"point": "intermediate 2", "what": "an intermediate with the bond broken and a new group on the centre", "molecules": "SiH₃O₃F + Si₃CH₉⁻ + HF + 3 H₂O", "free_energy_at_25_C_kJ_per_mol": {"ωB97M-V": 68.8, "PBE0-D3(BJ)": 57.0, "r²SCAN-D4": 43.5, "LC-ωPBE-D3(BJ)": 84.1, "ωB97M-V in C-PCM": 63.3}, "energy_without_thermal_terms_by_ωB97M-V_kJ_per_mol": 5.5, "centre": "Si2", "centre's_charge": 2.0, "centre's_neighbours": [{"atoms": "Si2–C5", "group": "C(Si)(Si)(Si), which leaves", "length_ang": 5.025, "bond_order": 0, "charge": -1.52}, {"atoms": "Si2–O1", "group": "OH", "length_ang": 1.615, "bond_order": 0.8, "charge": -0.95, "hydrogen_bonds_accepted": 0, "angle_from_the_leaving_atom": 57}, {"atoms": "Si2–O3", "group": "OH", "length_ang": 1.62, "bond_order": 0.78, "charge": -0.94, "hydrogen_bonds_accepted": 0, "angle_from_the_leaving_atom": 135}, {"atoms": "Si2–O4", "group": "OH", "length_ang": 1.632, "bond_order": 0.75, "charge": -0.91, "hydrogen_bonds_accepted": 0, "angle_from_the_leaving_atom": 56}, {"atoms": "Si2–F10", "group": "F", "length_ang": 1.611, "bond_order": 0.61, "charge": -0.59, "hydrogen_bonds_accepted": 0, "angle_from_the_leaving_atom": 121}], "imaginary_modes_counted_as_real_per_cm": ["56i"]}, {"point": "saddle 3", "what": "Between the two ends of its descents, H26 moves from F9 to O11, H27 moves from O11 to O12 and H30 moves from O12 to C5.", "unstable_mode_per_cm": "928i", "that_mode_mostly_changes": ["C5–H30", "O12–H30"], "free_energy_at_25_C_kJ_per_mol": {"ωB97M-V": 67.1, "PBE0-D3(BJ)": 50.6, "r²SCAN-D4": 33.8, "LC-ωPBE-D3(BJ)": 77.7, "ωB97M-V in C-PCM": 60.9}, "energy_without_thermal_terms_by_ωB97M-V_kJ_per_mol": 15.1, "note": "By ωB97M-V, with the thermal terms, it lies under a neighbouring minimum, and so is no barrier from that side.", "centre": "Si2", "centre's_charge": 1.99, "centre's_neighbours": [{"atoms": "Si2–C5", "group": "C(Si)(Si)(Si), which leaves", "length_ang": 4.921, "bond_order": 0, "charge": -1.47}, {"atoms": "Si2–O1", "group": "OH", "length_ang": 1.611, "bond_order": 0.81, "charge": -0.96, "hydrogen_bonds_accepted": 0, "angle_from_the_leaving_atom": 55}, {"atoms": "Si2–O3", "group": "OH", "length_ang": 1.621, "bond_order": 0.78, "charge": -0.94, "hydrogen_bonds_accepted": 0, "angle_from_the_leaving_atom": 134}, {"atoms": "Si2–O4", "group": "OH", "length_ang": 1.634, "bond_order": 0.75, "charge": -0.91, "hydrogen_bonds_accepted": 0, "angle_from_the_leaving_atom": 58}, {"atoms": "Si2–F10", "group": "F", "length_ang": 1.613, "bond_order": 0.61, "charge": -0.59, "hydrogen_bonds_accepted": 0, "angle_from_the_leaving_atom": 123}], "other_changing_bonds": [{"atoms": "C5–H30", "length_ang": 1.517, "bond_order": 0.34}, {"atoms": "F9–H26", "length_ang": 1.089, "bond_order": 0.46}, {"atoms": "O11–H26", "length_ang": 1.273, "bond_order": 0.36}, {"atoms": "O11–H27", "length_ang": 1.032, "bond_order": 0.64}, {"atoms": "O12–H27", "length_ang": 1.525, "bond_order": 0.2}, {"atoms": "O12–H30", "length_ang": 1.157, "bond_order": 0.49}], "other_imaginary_modes_counted_as_real_per_cm": ["26i"]}, {"point": "the products' complex", "molecules": "SiH₃O₃F + Si₃CH₁₀ + F⁻ + 3 H₂O", "free_energy_at_25_C_kJ_per_mol": {"ωB97M-V": -67.1, "PBE0-D3(BJ)": -66.4, "r²SCAN-D4": -81.4, "LC-ωPBE-D3(BJ)": -54.3, "ωB97M-V in C-PCM": -69.0}, "energy_without_thermal_terms_by_ωB97M-V_kJ_per_mol": -141.3, "centre": "Si2", "centre's_charge": 1.98, "centre's_neighbours": [{"atoms": "Si2–C5", "group": "CH(Si)(Si)(Si), which leaves", "length_ang": 4.262, "bond_order": 0, "charge": -1.25}, {"atoms": "Si2–O1", "group": "OH", "length_ang": 1.617, "bond_order": 0.8, "charge": -0.96, "hydrogen_bonds_accepted": 0}, {"atoms": "Si2–O3", "group": "OH", "length_ang": 1.622, "bond_order": 0.78, "charge": -0.94, "hydrogen_bonds_accepted": 0}, {"atoms": "Si2–O4", "group": "OH", "length_ang": 1.623, "bond_order": 0.77, "charge": -0.94, "hydrogen_bonds_accepted": 0}, {"atoms": "Si2–F9", "group": "F", "length_ang": 1.618, "bond_order": 0.6, "charge": -0.6, "hydrogen_bonds_accepted": 0}], "imaginary_modes_counted_as_real_per_cm": ["11i"]}], "barrier": {"at_25_C_kJ_per_mol": {"ωB97M-V": 93.2, "PBE0-D3(BJ)": 88.3, "r²SCAN-D4": 76.3, "LC-ωPBE-D3(BJ)": 111.8, "ωB97M-V in C-PCM": 87.8}, "range_over_the_methods_kJ_per_mol": 35.5, "that_range_as_percent_of_ωB97M-V's_barrier": 38, "by_ωB97M-V_it_runs": "from the separate reactants to saddle 2", "its_parts_by_ωB97M-V_kJ_per_mol": {"energy_in_a_vacuum": -95.7, "the_continuum": 112.4, "zero_point_energy": 12.7, "thermal_enthalpy": -6.3, "minus_T_times_entropy": 70.0}, "the_same_rise_by_the_structures'_B3LYP-D4_kJ_per_mol": 110.5}, "rates": [{"celsius": 25, "barrier_by_ωB97M-V_kJ_per_mol": 93.2, "log10_of_the_rate_per_second_with_1_mol_per_L_of_etchant": {"ωB97M-V": -3.5, "PBE0-D3(BJ)": -2.7, "r²SCAN-D4": -0.6, "LC-ωPBE-D3(BJ)": -6.8, "ωB97M-V in C-PCM": -2.6}, "log10_of_the_dilute_rate_constant_from_the_separate_reactants_by_ωB97M-V_L_per_mol_s": -3.5}, {"celsius": 80, "barrier_by_ωB97M-V_kJ_per_mol": 105.8, "log10_of_the_rate_per_second_with_1_mol_per_L_of_etchant": {"ωB97M-V": -2.8, "PBE0-D3(BJ)": -2.1, "r²SCAN-D4": -0.3, "LC-ωPBE-D3(BJ)": -5.5, "ωB97M-V in C-PCM": -2.0}}], "another_path": {"mechanism": "associative: the centre takes a new group, and the bond breaks afterwards", "points": ["the reactants' complex", "saddle 1", "intermediate 1", {"point": "saddle 4", "what": "Between the two ends of its descents, Si2–C5 breaks, H16 moves from O4 to C5, H28 moves from O11 to O4 and H31 moves from F9 to O11.", "unstable_mode_per_cm": "48i", "that_mode_mostly_changes": ["Si2–C5"], "free_energy_at_25_C_kJ_per_mol": {"ωB97M-V": 94.1, "PBE0-D3(BJ)": 88.7, "r²SCAN-D4": 77.0, "LC-ωPBE-D3(BJ)": 112.8, "ωB97M-V in C-PCM": 88.5}, "energy_without_thermal_terms_by_ωB97M-V_kJ_per_mol": 17.1, "centre": "Si2", "centre's_charge": 1.97, "centre's_neighbours": [{"atoms": "Si2–C5", "group": "C(Si)(Si)(Si), which leaves", "length_ang": 3.045, "bond_order": 0.1, "charge": -1.53}, {"atoms": "Si2–O1", "group": "OH", "length_ang": 1.636, "bond_order": 0.74, "charge": -0.87, "hydrogen_bonds_accepted": 1, "angle_from_the_leaving_atom": 81}, {"atoms": "Si2–O3", "group": "OH", "length_ang": 1.627, "bond_order": 0.78, "charge": -0.89, "hydrogen_bonds_accepted": 0, "angle_from_the_leaving_atom": 81}, {"atoms": "Si2–O4", "group": "OH", "length_ang": 1.641, "bond_order": 0.73, "charge": -0.86, "hydrogen_bonds_accepted": 1, "angle_from_the_leaving_atom": 79}, {"atoms": "Si2–F10", "group": "F", "length_ang": 1.618, "bond_order": 0.6, "charge": -0.6, "hydrogen_bonds_accepted": 0, "angle_from_the_leaving_atom": 178}], "other_changing_bonds": [{"atoms": "F9–H31", "length_ang": 1.033, "bond_order": 0.53}, {"atoms": "O11–H31", "length_ang": 1.375, "bond_order": 0.29}]}, "the products' complex"], "barrier_at_25_C_kJ_per_mol": {"ωB97M-V": 94.1, "PBE0-D3(BJ)": 88.7, "r²SCAN-D4": 77.0, "LC-ωPBE-D3(BJ)": 112.8, "ωB97M-V in C-PCM": 88.5}}, "net_reaction": {"about": "That bond's reaction with the neutral reagent, between separate molecules in the continuum with no explicit water, each at 1 mol/L but for water, which is pure. Against eight measured equilibria, ωB97M-V's net reactions are 28 kJ/mol (109%) too favourable for the four in which HF replaces a borate's OH, and 6 (47%) off on average for the rest. Against the NBS tables (Wagman et al., J. Phys. Chem. Ref. Data 11, Suppl. 2, 1982), ωB97M-V in SMD hydrates a lone HF 14 kJ/mol (43%) too weakly, and a water 4 kJ/mol (16%) too strongly, which by itself makes the side with HF too high.", "smiles": "F + O[Si](O)(O)C([SiH3])([SiH3])[SiH3] >> O[Si](O)(O)F + [SiH3]C([SiH3])[SiH3]", "free_energy_at_25_C_kJ_per_mol": {"ωB97M-V": -120.9, "PBE0-D3(BJ)": -114.3, "r²SCAN-D4": -128.4, "LC-ωPBE-D3(BJ)": -109.3, "CCSD(T)": -124.5, "ωB97M-V in C-PCM": -121.2}, "energy_without_thermal_terms_by_ωB97M-V_kJ_per_mol": -103.5}, "starts_in_the_search": 8452, "series": ["Si(OH)₃ bound to a bridging C, in which what changes is the group that leaves", "Si(OH)₃–C(SiH₃)₃ with each etchant"], "structures_ang": {"the separate cluster": ["O 1.341 -2.068 0.549", "Si 0.714 -1.128 -0.639", "O -0.301 -1.959 -1.632", "O 1.968 -0.658 -1.590", "C -0.135 0.292 0.194", "Si -1.154 -0.308 1.666", "Si 1.130 1.556 0.805", "Si -1.292 1.155 -1.026", "H 1.812 -2.882 0.313", "H -1.130 -2.315 -1.277", "H 1.786 -0.210 -2.430", "H -1.830 -1.589 1.341", "H -2.193 0.704 1.991", "H -0.293 -0.500 2.860", "H 1.585 2.416 -0.316", "H 2.306 0.883 1.409", "H 0.499 2.422 1.835", "H -2.561 0.399 -1.166", "H -1.604 2.519 -0.529", "H -0.648 1.272 -2.358"], "the reactants' complex": ["O -0.132 0.954 -0.768", "Si -0.023 -0.165 0.439", "O -0.009 -1.674 -0.202", "O -1.265 0.019 1.495", "C 1.566 0.105 1.358", "Si 1.506 -0.726 3.049", "Si 3.010 -0.615 0.383", "Si 1.872 1.949 1.604", "F -3.650 -0.667 -1.537", "F -3.577 -1.076 0.722", "O 0.317 0.064 -3.370", "O -1.435 -1.912 -2.470", "O -2.544 1.756 -1.534", "H -1.038 1.309 -1.002", "H -0.541 -1.832 -1.031", "H -2.135 -0.385 1.263", "H 2.891 -0.908 3.558", "H 0.763 0.112 4.024", "H 0.863 -2.060 2.968", "H 4.278 0.002 0.855", "H 2.869 -0.335 -1.067", "H 3.108 -2.082 0.587", "H 0.618 2.659 1.956", "H 2.843 2.144 2.713", "H 2.445 2.559 0.378", "H -3.630 -0.897 -0.341", "H -0.007 0.755 -3.967", "H 0.267 0.461 -2.470", "H -2.273 -1.467 -2.208", "H -0.916 -1.226 -2.949", "H -3.015 2.285 -0.873", "H -3.025 0.892 -1.565"], "saddle 1": ["O -1.069 -1.814 -0.292", "Si 0.107 -0.910 0.493", "O 1.468 -1.507 -0.249", "O -0.232 -1.425 2.026", "C -0.280 0.891 0.146", "Si -1.385 1.564 1.516", "Si 1.277 1.969 0.083", "Si -1.195 1.117 -1.490", "F -3.309 -2.334 0.528", "F 1.895 0.026 1.719", "O -0.845 -2.503 -2.849", "O 1.954 0.986 4.124", "O 1.713 -1.543 -2.993", "H -0.983 -2.064 -1.256", "H 2.252 -1.123 0.185", "H 0.386 -1.042 2.669", "H -2.673 0.824 1.570", "H -0.737 1.486 2.846", "H -1.695 2.993 1.245", "H 0.950 3.097 -0.847", "H 1.606 2.630 1.366", "H 2.449 1.307 -0.530", "H -0.340 0.694 -2.628", "H -2.462 0.347 -1.539", "H -1.541 2.548 -1.683", "H -2.392 -2.113 0.202", "H 0.057 -2.150 -3.055", "H -1.454 -1.983 -3.396", "H 1.926 0.637 3.190", "H 1.133 1.493 4.214", "H 1.705 -1.475 -2.009", "H 1.712 -0.624 -3.303"], "intermediate 1": ["O -1.164 -1.705 -0.576", "Si 0.072 -0.737 -1.221", "O 0.917 -0.809 0.347", "O 1.476 -1.346 -1.909", "C -0.189 1.153 -1.197", "Si -0.203 1.833 -2.954", "Si -1.859 1.533 -0.429", "Si 1.150 2.013 -0.193", "F -0.733 -0.872 -2.790", "F 3.077 -1.539 0.911", "O -0.252 -0.522 2.822", "O 2.334 -1.363 3.576", "O -2.215 -2.123 1.889", "H -1.861 -1.892 -1.222", "H 0.428 -0.666 1.190", "H 1.403 -1.467 -2.865", "H 0.883 1.257 -3.786", "H 0.029 3.305 -2.919", "H -1.505 1.640 -3.640", "H -2.960 0.860 -1.162", "H -1.916 1.113 0.993", "H -2.123 2.998 -0.472", "H 1.115 3.478 -0.464", "H 0.964 1.862 1.271", "H 2.508 1.543 -0.564", "H 2.076 -1.205 0.601", "H -1.033 -1.102 2.632", "H -0.607 0.371 2.950", "H 1.414 -1.070 3.410", "H 2.706 -1.459 2.675", "H -2.102 -3.057 2.119", "H -1.831 -2.028 0.980"], "saddle 2": ["O 0.625 1.244 0.882", "Si 1.176 1.086 -0.651", "O 0.820 2.264 -1.716", "O 1.290 -0.442 -1.234", "C -1.759 0.481 -1.079", "Si -2.059 -0.907 0.051", "Si -2.552 2.055 -0.645", "Si -1.767 0.050 -2.843", "F 4.093 -1.171 1.587", "F 2.744 1.391 -0.391", "O 2.234 -2.322 0.582", "O 2.149 0.266 3.055", "O 0.605 -2.014 2.728", "H -0.285 0.957 1.059", "H -0.114 2.454 -1.898", "H 0.539 -0.797 -1.740", "H -1.618 -0.580 1.451", "H -3.474 -1.373 0.226", "H -1.296 -2.131 -0.342", "H -4.023 2.195 -0.904", "H -1.938 3.195 -1.404", "H -2.387 2.381 0.805", "H -1.463 1.227 -3.711", "H -3.020 -0.543 -3.416", "H -0.714 -0.978 -3.151", "H -0.270 -1.693 2.455", "H 1.555 -2.297 1.310", "H 1.879 -1.729 -0.120", "H 2.939 -0.115 2.625", "H 1.675 0.719 2.327", "H 3.316 -1.677 1.129", "H 1.101 -1.195 2.977"], "intermediate 2": ["O 0.076 2.321 -1.285", "Si -1.383 2.883 -0.882", "O -1.408 4.126 0.157", "O -2.382 1.718 -0.327", "C -0.138 -1.976 -0.584", "Si 1.368 -2.988 -0.636", "Si -0.839 -1.453 -2.169", "Si -1.292 -2.268 0.785", "F -0.333 3.590 2.530", "F -1.991 3.508 -2.237", "O -0.173 1.219 2.545", "O 0.973 0.465 0.314", "O 3.689 -0.001 0.557", "H 0.487 1.611 -0.698", "H -1.018 3.996 1.054", "H -2.351 0.847 -0.760", "H 1.217 -4.432 -1.027", "H 2.058 -3.043 0.691", "H 2.371 -2.453 -1.609", "H -1.488 -2.500 -3.030", "H 0.170 -0.814 -3.069", "H -1.931 -0.439 -1.990", "H -2.138 -3.510 0.729", "H -2.287 -1.160 0.928", "H -0.586 -2.371 2.100", "H -0.264 2.533 2.545", "H 0.275 0.900 1.696", "H -1.066 0.838 2.533", "H 1.946 0.324 0.394", "H 0.578 -0.433 -0.016", "H 4.063 -0.217 -0.312", "H 3.794 -0.818 1.071"], "saddle 3": ["O 0.051 2.276 -1.259", "Si -1.394 2.874 -0.869", "O -1.401 4.111 0.179", "O -2.434 1.735 -0.329", "C -0.094 -1.859 -0.533", "Si 1.378 -2.944 -0.571", "Si -0.788 -1.423 -2.163", "Si -1.318 -2.240 0.770", "F -0.299 3.564 2.515", "F -1.982 3.520 -2.225", "O -0.120 1.210 2.537", "O 0.922 0.459 0.327", "O 3.711 0.015 0.464", "H 0.455 1.559 -0.651", "H -0.997 3.969 1.071", "H -2.425 0.868 -0.769", "H 1.139 -4.370 -0.966", "H 2.043 -3.020 0.764", "H 2.407 -2.444 -1.532", "H -1.372 -2.545 -2.966", "H 0.225 -0.789 -3.058", "H -1.911 -0.441 -2.036", "H -2.102 -3.506 0.600", "H -2.346 -1.163 0.889", "H -0.673 -2.363 2.112", "H -0.220 2.479 2.532", "H 0.309 0.884 1.657", "H -1.011 0.826 2.563", "H 1.896 0.341 0.383", "H 0.491 -0.548 -0.044", "H 4.007 -0.267 -0.416", "H 3.851 -0.766 1.023"], "the products' complex": ["O 3.415 0.023 0.833", "Si 2.191 0.563 1.742", "O 1.070 -0.569 2.049", "O 1.542 1.952 1.210", "C -1.696 0.231 0.027", "Si -2.051 1.737 1.089", "Si -2.318 -1.365 0.795", "Si -2.279 0.439 -1.744", "F 2.827 0.982 3.170", "F 2.937 -1.751 -0.881", "O 1.411 -0.358 -2.440", "O 1.299 -2.892 0.754", "O 1.227 2.154 -1.422", "H 3.254 -0.695 0.133", "H -0.594 0.141 -0.017", "H 1.381 2.045 0.228", "H -3.522 1.924 1.213", "H -1.486 2.965 0.476", "H -1.494 1.576 2.454", "H -1.976 -1.447 2.237", "H -3.796 -1.452 0.667", "H -1.725 -2.539 0.102", "H -1.824 -0.703 -2.581", "H -1.739 1.692 -2.334", "H -3.762 0.499 -1.801", "H 1.916 -2.548 0.048", "H 1.239 1.239 -1.809", "H 0.372 2.531 -1.679", "H 0.592 -0.861 -2.563", "H 1.123 -1.461 1.603", "H 0.480 -3.125 0.291", "H 1.984 -0.925 -1.849"], "saddle 4": ["O 0.715 1.334 0.765", "Si 1.233 0.964 -0.741", "O 0.945 2.048 -1.919", "O 1.227 -0.624 -1.157", "C -1.748 0.474 -1.114", "Si -2.065 -0.998 -0.098", "Si -2.440 2.026 -0.472", "Si -1.876 0.240 -2.911", "F 4.085 -1.120 1.775", "F 2.823 1.172 -0.525", "O 2.292 -2.357 0.752", "O 2.042 0.367 3.059", "O 0.527 -1.931 2.760", "H -0.241 1.406 0.925", "H 0.074 2.050 -2.348", "H 0.364 -1.012 -1.374", "H -1.744 -0.762 1.346", "H -3.460 -1.549 -0.078", "H -1.212 -2.153 -0.527", "H -3.931 2.128 -0.346", "H -2.041 3.207 -1.297", "H -1.943 2.301 0.918", "H -1.273 1.401 -3.645", "H -3.244 0.099 -3.511", "H -1.130 -0.973 -3.368", "H -0.325 -1.639 2.396", "H 1.579 -2.305 1.446", "H 1.950 -1.812 0.007", "H 2.859 -0.028 2.695", "H 1.621 0.802 2.288", "H 3.338 -1.662 1.311", "H 1.000 -1.093 2.988"]}, "run_times": ["search by a learned potential (OrbMol-v2) plus a model of solvation (32 atoms): 1,193 s on 32 vCPUs (Intel Xeon).", "convergence of saddles, with the descents to their ends, by B3LYP-D4 in C-PCM water, in PySCF, 4 runs (32 atoms): 835 to 1,740 s each on 16 vCPUs (AMD EPYC).", "relaxation of the lowest candidates by B3LYP-D4 in C-PCM water, in PySCF, 5 runs (32 atoms): 57 to 1,053 s each on 16 vCPUs (AMD EPYC, Intel Xeon).", "vibrations by B3LYP-D4 in C-PCM water, in PySCF, 8 runs (32 atoms): 782 to 1,097 s each on 32 vCPUs (AMD EPYC, Intel Xeon).", "search by a learned potential (OrbMol-v2) plus a model of solvation, 3 runs (12 to 20 atoms): 22 to 333 s each on 16 vCPUs (AMD EPYC).", "relaxation of the lowest candidates by B3LYP-D4 in C-PCM water, in PySCF (20 atoms): 179 s on 8 vCPUs (AMD EPYC).", "vibrations by B3LYP-D4 in C-PCM water, in PySCF (20 atoms): 254 s on 16 vCPUs (AMD EPYC).", "relaxation of the lowest candidates by B3LYP-D4 in C-PCM water, in PySCF, 4 runs (2 to 14 atoms): 12 to 105 s each on 4 vCPUs (AMD EPYC).", "vibrations by B3LYP-D4 in C-PCM water, in PySCF, 4 runs (2 to 14 atoms): 7 to 395 s each on 4 vCPUs (AMD EPYC).", "search by a learned potential (OrbMol-v2) plus a model of solvation, 2 runs (2 to 8 atoms): 11 to 142 s each on 4 vCPUs (AMD EPYC).", "def2-TZVPD single points in PySCF, in four functionals in SMD water, and in ωB97M-V also in C-PCM and a vacuum, 8 runs (32 atoms): 618 to 1,009 s each on 8 vCPUs (AMD EPYC).", "def2-TZVPD single points in PySCF, in four functionals in SMD water, and in ωB97M-V also in C-PCM and a vacuum, 5 runs (2 to 20 atoms): 11 to 415 s each on 4 vCPUs (AMD EPYC, Intel Xeon)."]}